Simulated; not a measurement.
{"formula": "Y2MgFe2", "space_group": "Cmmm", "property": "magnetocrystalline anisotropy and orbital moments", "method": {"name": "r²SCAN with spin–orbit coupling, in the projected form, by second variation, summed by tetrahedra", "program": "dft", "known_error": "On 20 ferromagnetic metals in our tests, given their measured structures and orders, it had the measured easy direction for 16 and the anisotropy constant within a factor of two for 10, but another order can reverse its sign. r²SCAN has no unique form for spins that can tilt. On 60 random magnets with small cells, in the DFT code but with smearing, older PAW data and coarser k-meshes, the spin–orbit part in its multicollinear form, which we trust less, differed from the projected form's by a median of 21%, and had the other sign for 6. In the projected form, second variation came within 10% of self-consistent runs for 56 of the 58 of those that had both."}, "notes": ["These values belong to the calculated collinear order, which may well not be the real one, and another order would have others.", "The anisotropy field is 2K/M, the magnetic hardness is √(K/μ₀M²), and the bound on the energy product is for a coercivity as large as that field.", "The anisotropy is for 0 K, and includes the dipolar energy. We haven't tested the orbital moments against measurements.", "The remaining notes are on the crystal's structure and ground state.", "r²SCAN puts the magnetic metals Cr, Fe and Co too low in energy beside many of their compounds, so one that has been made can seem unstable, most of all where that element is among its competing phases.", "r²SCAN can give a metal moments that are too large, or that the real one lacks, and can choose the wrong order."], "values": {"anisotropy_constant_MJ_per_m3": 0.1, "anisotropy_energy_meV_per_magnetic_atom": 0.035, "easy_axis": "c", "hard_axis": "b", "direction_is_clear_of_the_k_point_error": true, "anisotropy_field_T": 0.6, "magnetic_hardness_parameter": 0.84, "bound_on_the_energy_product_kJ_per_m3": 36, "spin_magnetisation_T": 0.42, "orbital_moments_μB": {"spins along c": {"Y": -0.005, "Fe": 0.051}, "spins along a": {"Y": -0.007, "Fe": 0.054}}}, "structure": {"cell": {"a": 4.069, "b": 14.552, "c": 3.759}, "sites": [["Y", "4i", 0, 0.1377, 0], ["Mg", "2c", 0.5, 0, 0.5], ["Fe", "4j", 0, 0.2947, 0.5]], "relaxed_in": "r²SCAN", "starting_structure": "a calculated one from the Alexandria database"}, "ground_state": {"method": "r²SCAN", "program": "dft", "energy_above_hull_meV_per_atom": 108, "magnetic_order": "ferromagnetic"}, "notes_on_the_results": {"notes": ["Spin–orbit coupling is added to the collinear state by second variation. In r²SCAN the spin moments within atomic spheres are Y −0.24, Mg −0.04, Fe 2.65 μB.", "The easiest direction is c. Spins along a cost 0.0350 meV per magnetic atom more, and along b, the hardest, 0.0844. The barrier between the first two is K = 0.101 MJ/m³, to within about 0.025 from the k-points and how they are summed.", "In meV per magnetic atom, the energy along a less that along c is made of +0.076 from spin–orbit coupling in second variation with smearing, −0.003 from removing the smearing and −0.037 from the dipolar fields between the atoms (without a sample's shape). Half the change in each element's spin–orbit energy is Y −0.054, Mg +0.001, Fe +0.126. That splits what two elements cause together equally between them, and would add up to the first part if second order were exact.", "Orbital moments are means over a site's atoms, projected on orthogonalised (Löwdin) atomic orbitals, in second variation, and positive where parallel to the atom's spin.", "The dipolar part is summed over the spin density of the run without spin–orbit coupling. It leaves out each atom's field on itself, taking an atom to be all the points that lie nearest to it. With touching spheres as the atoms, it would be −0.038 meV per magnetic atom, in place of −0.037.", "In its projected form, r²SCAN sees the spin density only along the direction that is being tested, so a tilt of the spins away from that direction has no exchange field.", "The finest k-mesh has 2,592 points. The directions' energies are summed on it by tetrahedra, which have no smearing but converge more slowly with the k-mesh. The density, the spin and orbital moments and the elements' shares have a Gaussian smearing of 0.1 eV. The PAW data and the cutoff, of 561 eV, are the defaults of the DFT code."]}, "run_times": {"this_property": ["r²SCAN single point (5 atoms, 324 k-points, spin-polarised): 16 s on 4 vCPUs (Intel Xeon).", "NumPy and SciPy, dipolar sum over the spin density: 2 s on 4 vCPUs (Intel Xeon).", "r²SCAN single point with force-theorem magnetic anisotropy, continued from the converged state (5 atoms, 324 k-points, 2,592-point k-mesh for the non-self-consistent bands, spin-polarised): 99 s on 4 vCPUs (Intel Xeon).", "Together these used 7.8 vCPU-minutes."]}}